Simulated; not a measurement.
{"formula": "La6Si2N", "space_group": "P2_1/c", "property": "electric field gradients and quadrupole couplings", "method": {"name": "r²SCAN", "program": "dft", "known_error": "In our tests on 74 crystals, none a known magnet or with a U, 83 quadrupole couplings lay typically 10% from the measured ones, but small ones can be far off, and in four salts with nearly degenerate d orbitals Fe's Mössbauer splittings were mostly 1.6 to 3 times too large."}, "notes": ["The gradients are for atoms at rest. Vzz is the tensor's principal value of largest size. A coupling is the size of eQVzz/h, for the isotope's tabulated quadrupole moment Q (Stone, IAEA, INDC(NDS)-0833, 2021). A site's number counts its element's sites in the structure's order.", "At La1, La2, La3 and Si, a coarser mesh of k-points may change the gradient by up to a quarter, or by 0.04 × 10²¹ V/m² where it is small.", "The remaining notes are on the crystal's structure and ground state.", "r²SCAN can give a metal moments that are too large, or that the real one lacks, and can choose the wrong order."], "caution": "Some of these results are doubtful; see the notes after them.", "values": {"sites": {"La1": {"Vzz_1e21_V_per_m2": -9.58, "asymmetry": 0.94, "isotope": "139La", "quadrupole_coupling_size_MHz": 47.7, "highest_NQR_line_MHz": 9.25}, "La2": {"Vzz_1e21_V_per_m2": 22.9, "asymmetry": 0.65, "isotope": "139La", "quadrupole_coupling_size_MHz": 114, "highest_NQR_line_MHz": 23.3}, "La3": {"Vzz_1e21_V_per_m2": 10.3, "asymmetry": 0.73, "isotope": "139La", "quadrupole_coupling_size_MHz": 51.5, "highest_NQR_line_MHz": 10.4}, "Si": {"Vzz_1e21_V_per_m2": -1.75, "asymmetry": 0.92}, "N": {"Vzz_1e21_V_per_m2": 0.47, "asymmetry": 0.76, "Vzz_axis": "at 77° to its shortest bond (to La)", "isotope": "14N", "quadrupole_coupling_size_MHz": 0.234, "highest_NQR_line_MHz": 0.22}}}, "structure": {"cell": {"a": 6.665, "b": 8.047, "c": 11.674, "beta": 122.23}, "sites": [["La", "4e", 0.1274, 0.031, 0.2481], ["La", "4e", 0.1871, 0.7001, 0.0554], ["La", "4e", 0.3802, 0.1558, 0.0511], ["Si", "4e", 0.3185, 0.1193, 0.7462], ["N", "2a", 0, 0, 0]], "relaxed_in": "r²SCAN", "starting_structure": "a calculated one from the Alexandria database"}, "ground_state": {"method": "r²SCAN", "program": "dft", "energy_above_hull_meV_per_atom": 11, "magnetic_order": "ferromagnetic", "kind_of_order_is_decided_in_this_method": false}, "notes_on_the_results": {"notes": ["The run for the nuclei lost most of the crystal's weak moments, so its values aren't those of the magnetic state.", "By Löwdin's projections, N's p orbital along the axis of Vzz holds 1.34 electrons, and the two across it 1.37 each on average. These counts move charge from anions to cations, so they compare only between sites with like neighbours, and to about 0.03 electron. In our tests an imbalance of under 0.2 electron followed the gradient poorly.", "Where the asymmetry is near 1, Vzz's sign and axis say little.", "The remaining notes are on the crystal's structure and ground state.", "The magnetic order is undecided, since a rougher run with opposed spins, which are slight within the atomic spheres, ended near or below parallel spins and wasn't followed up."]}, "run_times": {"this_property": ["r²SCAN single point with electric field gradients, 2 runs (18 atoms, spin-polarised): 6.3 min (180 k-points) and 13 min (360 k-points) on 16 vCPUs (AMD EPYC).", "r²SCAN single point, 2 runs (18 atoms, 180 k-points, spin-polarised): 8.8 to 18 min each on 16 vCPUs (AMD EPYC).", "Together these used 12 vCPU-hours."]}}